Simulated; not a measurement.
{"formula": "NaBa3Sm3Si6O20", "space_group": "Ama2", "property": "refractive index and optical absorption", "method": {"name": "r²SCAN by independent particles, moved to HSE06's gap, without excitons, local fields, phonons or spin–orbit coupling", "program": "our DFT code", "known_error": "We have no test with 4f electrons held in the core, and in our tests on 54 other crystals with direct gaps over 1.2 eV, it missed the refractive index measured below the gap by 3% on average."}, "notes": ["The 4f electrons of Sm are held in the core, so every transition from or to them is missing, and the real crystal can absorb light below these onsets.", "The onsets share the error of HSE06's gap. In our tests on 19 crystals other than halides to which it gave over 6 eV, HSE06 missed the measured gap, mostly an edge of absorption, by 0.65 eV on average, and was usually too narrow.", "The remaining notes are on the crystal's structure and ground state.", "Sm is calculated as trivalent, with its 4f electrons held in the core, so their moment and levels are left out. Its PAW file is pslibrary's, regenerated with an added f projector that was set by agreement with VASP.", "Sm's empty 4f level may really lie below the conduction band, and narrow the gap.", "The gap in r²SCAN is usually too narrow, unless a real 4f level lies inside it."], "structure": {"cell": {"a": 14.8, "b": 24.03, "c": 5.562}, "sites": [["Na", "4b", 0.25, 0.1117, -0.0003], ["Ba", "4b", 0.25, 0.4175, 0.0736], ["Ba", "8c", 0.1135, 0.2565, 0.0738], ["Sm", "4a", 0, 0, 0.6516], ["Sm", "8c", 0.0313, 0.3895, 0.6474], ["Si", "4b", 0.25, 0.1888, 0.5505], ["Si", "4b", 0.25, 0.319, 0.6058], ["Si", "8c", 0.0573, 0.1513, 0.608], ["Si", "8c", 0.1404, 0.4994, 0.5842], ["O", "4b", 0.25, 0.0144, 0.0871], ["O", "4b", 0.25, 0.1894, 0.2657], ["O", "4b", 0.25, 0.2507, 0.6795], ["O", "4b", 0.25, 0.3226, 0.3175], ["O", "8c", 0.0022, 0.1729, 0.8411], ["O", "8c", 0.0324, 0.1894, 0.3762], ["O", "8c", 0.0328, 0.0892, 0.5209], ["O", "8c", 0.0852, 0.0535, -0.0033], ["O", "8c", 0.1093, 0.4735, 0.8402], ["O", "8c", 0.1183, 0.4511, 0.3845], ["O", "8c", 0.1624, 0.344, 0.7451], ["O", "8c", 0.1653, 0.1568, 0.6798]], "relaxed_in": "r²SCAN", "starting_structure": "a calculated one from the Materials Project"}, "values": {"refractive_index_at_long_wavelengths": 1.68, "electronic_permittivity": 2.82, "refractive_index_at_589_nm": 1.7, "refractive_index_at_589_nm_by_polarisation": {"along a": 1.69, "along b": 1.7, "along c": 1.7}, "birefringence_at_long_wavelengths": 0.011, "birefringence_at_589_nm": 0.012, "abbe_number": 62, "onset_of_direct_absorption_at_1_per_μm_eV": 6.86, "onset_above_band_gap_eV": 0.5, "onset_of_direct_absorption_at_10_per_μm_eV": 7.61, "direct_absorption_at_589_nm_per_μm": 0, "efficiency_of_an_ideal_solar_cell_0.5_μm_thick_by_direct_absorption_percent": 0.0}, "ground_state": {"method": "r²SCAN", "program": "our DFT code", "energy_above_hull_meV_per_atom": 0, "magnetic_order_without_4f_moments": "none"}, "notes_on_the_results": {"notes": ["Every transition is moved up by 1.07 eV, which makes the least direct gap 6.46 eV, as in HSE06. The band gap in HSE06 is 6.36 eV, and without phonons nothing is absorbed between the two.", "The transition across r²SCAN's least direct gap, at Γ, is weak: its Kane energy 2|p|²/m is 0.10 eV, as a mean over polarisations (0.31 along a, 0.00 along b and 0.00 along c). That is summed over the 2 transitions within about 0.03 eV of the lowest. The first transition at that point whose mean Kane energy is 1 eV or more lies 0.61 eV higher.", "Direct absorption that is under 1 per μm, but can still matter in a thick piece, begins at the least direct gap of 6.46 eV.", "Some polarisation reaches 1 per μm at 6.82 eV, and at 7.07 eV all of them do, a spread of 0.25 eV. By axis, it is first reached at 7.07 eV along a, 6.82 eV along b and 6.83 eV along c.", "Up to 13 eV, the mean ε₂, smoothed by 0.1 eV, has a peak of 3.8 at 9.9 eV."]}, "run_times": {"this_property": ["Our DFT code, HSE06 single point with band energies (66 atoms, 6 k-points, bands at 5 k-points): 8.6 min on 32 vCPUs (AMD EPYC).", "Our DFT code, r²SCAN single point with independent-particle optics (66 atoms, 20 k-points, 482 bands, k·p interpolation between the k-points): 2.5 min on 16 vCPUs (AMD EPYC).", "Our DFT code, r²SCAN single point with independent-particle optics (66 atoms, 20 k-points, 1 k-point for the optics, 187 empty bands): 99 s on 16 vCPUs (AMD EPYC).", "Together these used 5.7 vCPU-hours."]}}